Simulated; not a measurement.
{"formula": "InVSe2", "space_group": "Cm", "property": "orbital make-up of the electronic states", "method": {"name": "r²SCAN+rVV10, with Löwdin's projections of the states", "program": "our DFT code", "known_error": "In our tests on 61 crystals, our DFT code and VASP agreed within 0.05 eV on a centre and 1 point on a share nine times in ten, but another choice of orbitals often changes a share by 10 to 60% of itself, and typically moves a centre by 0.1 eV, or by 0.3 for an early metal's d and 0.7 for a metal's p."}, "notes": ["Our DFT code projects the states on free atoms' orbitals, made orthogonal by Löwdin's method, and our own script averages over energy, so counts and shares are approximate.", "A shell's centre is the mean energy of the middle 80% of its filled states, over all its element's atoms, and its marks are the means around their 10% and 90% points. Its count includes its share of the bonds, so a formally empty shell has one too.", "Energies are from the valence-band top, and states are counted down to −17 eV. A shell may have gaps between its marks, so its centre is a mean and needn't be a level. Weight in a distant band can pull a mark far out, and the centre too.", "The shares of the highest filled and the lowest empty state are means over any states that are degenerate with them. Those within 0.3 eV can differ, since a flatter band nearby can outweigh that state.", "The rest of the states lies in shells that aren't named, such as most elements' outer s, or in no orbital, as between the atoms. Most metals' empty p shells aren't projected on, so their neighbours' counts and shares take in part of that weight.", "These states are calculated without spin–orbit coupling, which would split In 5p and Se 4p.", "The remaining notes are on the crystal's structure and ground state.", "r²SCAN+rVV10 can choose the wrong magnetic order, or give one to a crystal that really has none."], "caution": "The crystal's structure or ground state is in some doubt; see the notes after the results.", "values": {"filled_shells": {"In 5s": {"electrons_per_atom": 1.6, "centre_eV": -4.01, "lower_mark_eV": -7.0, "upper_mark_eV": -1.1}, "In 5p": {"electrons_per_atom": 1.3, "centre_eV": null, "lower_mark_eV": null, "upper_mark_eV": -1.2}, "V 3d": {"electrons_per_atom": 3.7, "centre_eV": -1.88, "lower_mark_eV": -4.9, "upper_mark_eV": -0.5}, "Se 4p": {"electrons_per_atom": 4.6, "centre_eV": -3.33, "lower_mark_eV": -5.5, "upper_mark_eV": -1.4}}, "shares_within_0.3_eV_of_the_valence_band_top_percent": {"V 3d": 55, "Se 4p": 31, "In 5s": 6, "In 5p": 5, "the rest": 3}, "shares_within_0.3_eV_of_the_conduction_band_bottom_percent": {"V 3d": 61, "In 5p": 18, "Se 4p": 16, "In 5s": 2, "the rest": 3}, "shares_of_the_highest_filled_state_percent": {"V 3d": 55, "Se 4p": 29, "In 5s": 11, "In 5p": 2, "the rest": 4}, "shares_of_the_lowest_empty_state_percent": {"V 3d": 62, "In 5p": 24, "Se 4p": 10, "In 5s": 1, "the rest": 3}, "other_spins_edge_below_the_valence_band_top_eV": 0.26, "other_spins_edge_above_the_conduction_band_bottom_eV": 0.31, "top_and_bottom_have_opposite_spins": false}, "structure": {"cell": {"a": 16.421, "b": 3.719, "c": 6.177, "beta": 95.69}, "sites": [["In", "2a", 0, 0, 0], ["In", "2a", 0.4235, 0, 0.5659], ["V", "2a", 0.2086, 0, 0.1342], ["V", "2a", 0.7046, 0, 0.5551], ["Se", "2a", 0.1072, 0, 0.4066], ["Se", "2a", 0.2811, 0, 0.7769], ["Se", "2a", 0.6264, 0, 0.9084], ["Se", "2a", 0.8055, 0, 0.2813]], "relaxed_in": "r²SCAN+rVV10", "starting_structure": "a calculated one from the Alexandria database"}, "ground_state": {"method": "r²SCAN+rVV10", "program": "our DFT code", "energy_above_hull_meV_per_atom": 126, "magnetic_order": "ferromagnetic", "kind_of_order_is_decided_in_this_method": false}, "notes_on_the_results": {"notes": ["Part of In 5p lies far down, among the s bands, which pull its lower mark down to −13.4 eV, and can pull its centre too, which comes out at −4.66 eV, so neither is given as a value.", "The remaining notes are on the crystal's structure and ground state.", "The crystal's relaxation began in space group R3m with 4 atoms in the primitive cell, and didn't keep that symmetry.", "The magnetic order is undecided, since an order that lay near or below parallel spins in rougher runs has no final run on this structure.", "Calculated moments can open a gap as narrow as this crystal's in one that is really a metal, as r²SCAN's do in TaSe₂, though a real gap may also be wider."]}, "run_times": {"this_property": ["Our DFT code, r²SCAN+rVV10 single point with density of states (16 atoms, 192 k-points, 1,125-point k-mesh for the density of states, spin-polarised): 16 min on 16 vCPUs (Intel Xeon)."]}}